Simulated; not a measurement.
{"formula": "MoSeS", "space_group": "P6_3mc", "property": "quasiparticle band gap", "method": {"name": "G₀W₀ from r²SCAN, without phonons or spin–orbit coupling, but for the values that name the coupling", "program": "dft", "known_error": "In our tests on nine chalcogenides, nitrides and silicides of early transition metals, G₀W₀ from r²SCAN missed the measured gap by 0.15 eV on average, and was usually too wide."}, "notes": ["For the gap with spin–orbit coupling, each band edge is moved as the coupling moves it in r²SCAN.", "The DFT code gives the quasiparticle levels, and our own scripts extrapolate them in plane waves and k-points and interpolate them onto a denser mesh of k-points.", "Coordinates of k are in the reciprocal axes of the conventional cell."], "values": {"band_gap_eV": 1.29, "gap_type": "indirect", "valence_top_at": "Γ", "conduction_bottom_at": "near k = (0.18, 0.18, 0)", "least_direct_gap_eV": 1.94, "least_direct_gap_at": "K", "numerical_error_eV": 0.07, "quasiparticle_weight_at_valence_top": 0.74, "quasiparticle_weight_at_conduction_bottom": 0.76, "gap_between_the_same_states_in_r²SCAN_eV": 0.95, "gap_between_the_same_states_with_bare_exchange_eV": 5.5, "band_gap_with_spin_orbit_eV": 1.28, "least_direct_gap_with_spin_orbit_eV": 1.88}, "measured": ["Measured on MoSSe (P3m1): optical gap 1.68 eV (film, 1 layer, photoluminescence).", "Measured on MoSeS (P3m1): optical gap 1.78 eV (film, 1 layer, 0 K, photoluminescence of the neutral exciton)."], "structure": {"cell": {"a": 3.238, "c": 12.733}, "sites": [["Mo", "2b", "1/3", "2/3", 0], ["Se", "2b", "1/3", "2/3", 0.367], ["S", "2b", "1/3", "2/3", 0.6195]], "relaxed_in": "r²SCAN+rVV10", "starting_structure": "a calculated one from the Open Quantum Materials Database"}, "ground_state": {"method": "r²SCAN+rVV10", "program": "dft", "energy_above_hull_meV_per_atom": 6, "band_gap_eV": 0.93, "magnetic_order": "none"}, "notes_on_the_results": {"notes": ["G₀W₀ starts from r²SCAN without rVV10, whose gap on this structure is 0.95 eV.", "On 192 k-points, with the screening and the empty bands cut off at 100 eV, G₀W₀'s gap is an unconverged 1.20 eV. Extrapolating the mesh, from 98 and 192 points, changes that by 0.00 eV. Extrapolating the basis, by runs with harder PAW files and cutoffs of up to 260 eV on a coarser mesh, and by a remainder that is fitted to higher cutoffs in small cells, changes it by +0.09 eV. An edge lies between the mesh's points, where the correction is interpolated. The numerical error is about ±0.07 eV, mostly from the basis.", "Spin–orbit coupling changes r²SCAN's gap by under 0.02 eV."]}, "run_times": {"this_property": ["G₀W₀@r²SCAN quasiparticle energies with their ground state, 5 runs (6 atoms): from 13 s (9 k-points, 299 bands, 100 eV screening cutoff) to 65 s (9 k-points, 1,137 bands, 260 eV screening cutoff) on 4 vCPUs (AMD EPYC), summing to 3.1 min.", "G₀W₀@r²SCAN quasiparticle energies with their ground state (6 atoms, 192 k-points, 299 bands, 100 eV screening cutoff): 20 s on 16 vCPUs (AMD EPYC).", "r²SCAN+rVV10 single point with band energies, 2 runs (6 atoms, 300 k-points): 7 s (bands at 3 k-points) and 9 s (bands at 34 k-points) on 4 vCPUs (AMD EPYC).", "r²SCAN single point, 2 runs (6 atoms): 5 s (98 k-points) and 7 s (432 k-points) on 4 vCPUs (AMD EPYC).", "r²SCAN single point with band energies, 4 runs (6 atoms, 300 k-points): from 8 s (bands at 20 k-points) to 13 s (bands at 124 k-points) on 4 vCPUs (AMD EPYC), summing to 41 s.", "r²SCAN+SOC single point with band energies (6 atoms, 243 k-points, with a search for the band edges over many further k-points): 8 s on 16 vCPUs (AMD EPYC).", "Together these used 24 vCPU-minutes."]}}